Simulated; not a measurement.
{"formula": "Zr2TaAlB8", "space_group": "P6/mmm", "property": "orbital make-up of the electronic states", "method": {"name": "r²SCAN, with Löwdin's projections of the states", "program": "our DFT code", "known_error": "In our tests on 61 crystals, our DFT code and VASP agreed within 0.05 eV on a centre and 1 point on a share nine times in ten, but another choice of orbitals often changes a share by 10 to 60% of itself, and typically moves a centre by 0.1 eV, or by 0.3 for an early metal's d and 0.7 for a metal's p."}, "notes": ["Our DFT code projects the states on free atoms' orbitals, made orthogonal by Löwdin's method, and our own script averages over energy, so counts and shares are approximate.", "A shell's centre is the mean energy of the middle 80% of its filled states, over all its element's atoms, and its marks are the means around their 10% and 90% points. Its count includes its share of the bonds, so a formally empty shell has one too.", "Energies are from the Fermi level, and states are counted down to −17 eV. A shell may have gaps between its marks, so its centre is a mean and needn't be a level. Weight in a distant band can pull a mark far out, and the centre too.", "Densities of states are of both spins, and are converged to about 5%, except beside narrow peaks and in dips. Those at the Fermi level are averaged over about 0.1 eV, so beside a steep edge they take in its tail.", "The rest of the states lies in shells that aren't named, such as most elements' outer s, or in no orbital, as between the atoms. Most metals' empty p shells aren't projected on, so their neighbours' counts and shares take in part of that weight.", "These states are calculated without spin–orbit coupling, which would split Ta 5d."], "values": {"filled_shells": {"Zr 4d": {"electrons_per_atom": 3.0, "centre_eV": -3.83, "lower_mark_eV": -9.2, "upper_mark_eV": -0.9}, "Ta 5d": {"electrons_per_atom": 3.9, "centre_eV": -5.04, "lower_mark_eV": -10.5, "upper_mark_eV": -1.5}, "Al 3p": {"electrons_per_atom": 1.4, "centre_eV": -8.27, "lower_mark_eV": -13.2, "upper_mark_eV": -3.0}, "B 2p": {"electrons_per_atom": 2.6, "centre_eV": -5.61, "lower_mark_eV": -10.5, "upper_mark_eV": -2.3}}, "states_at_the_fermi_level_per_eV_per_atom": 0.19, "mean_states_per_eV_per_atom_in_ranges_from_the_fermi_level": {"−1.5 to 0 eV": 0.14, "−0.3 to 0 eV": 0.15, "0 to 0.3 eV": 0.2, "0 to 1.5 eV": 0.25}, "shares_at_the_fermi_level_percent": {"Zr 4d": 43, "B 2p": 28, "Ta 5d": 20, "Al 3p": 1, "the rest": 8}, "states_at_the_fermi_level_per_eV_per_atom_of_its_element": {"Zr 4d": 0.5, "Ta 5d": 0.46, "Al 3p": 0.021, "B 2p": 0.081}}, "structure": {"cell": {"a": 3.096, "c": 13.783}, "sites": [["Zr", "2e", 0, 0, 0.2473], ["Ta", "1a", 0, 0, 0], ["Al", "1b", 0, 0, 0.5], ["B", "4h", "1/3", "2/3", 0.1196], ["B", "4h", "1/3", "2/3", 0.3838]], "relaxed_in": "r²SCAN", "starting_structure": "a calculated one, made by putting other elements into a structure from the Materials Project or the Crystallography Open Database and relaxing it with the learned potential PET-OMat"}, "ground_state": {"method": "r²SCAN", "program": "our DFT code", "energy_above_hull_meV_per_atom": 52, "magnetic_order": "none"}, "notes_on_the_results": {"notes": ["Within 1.5 eV of the Fermi level the density of states, per eV and atom and averaged over about 0.1 eV, is highest (0.35) at +1.35 eV. Within 1.5 eV of the Fermi level it is lowest (0.096) at −0.60 eV."]}, "run_times": {"this_property": ["Our DFT code, r²SCAN single point with density of states (12 atoms, 507 k-points, 2,880-point k-mesh for the density of states): 9 s on 16 vCPUs (AMD EPYC)."]}}